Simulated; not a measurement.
{"formula": "Ti3Ru2Pt", "space_group": "P4/mmm", "property": "orbital make-up of the electronic states", "method": {"name": "r²SCAN, with Löwdin's projections of the states", "program": "our DFT code", "known_error": "In our tests on 61 crystals, our DFT code and VASP agreed within 0.05 eV on a centre and 1 point on a share nine times in ten, but another choice of orbitals often changes a share by 10 to 60% of itself, and typically moves a centre by 0.1 eV, or by 0.3 for an early metal's d and 0.7 for a metal's p."}, "notes": ["Our DFT code projects the states on free atoms' orbitals, made orthogonal by Löwdin's method, and our own script averages over energy, so counts and shares are approximate.", "A shell's centre is the mean energy of the middle 80% of its filled states, over all its element's atoms, and its marks are the means around their 10% and 90% points. Its count includes its share of the bonds, so a formally empty shell has one too.", "Energies are from the Fermi level, and states are counted down to −12 eV, or −17 for Ti 3d. A shell may have gaps between its marks, so its centre is a mean and needn't be a level. Weight in a distant band can pull a mark far out, and the centre too.", "Densities of states are of both spins, and are converged to about 5%, except beside narrow peaks and in dips. Those at the Fermi level are averaged over about 0.1 eV, so beside a steep edge they take in its tail.", "The rest of the states lies in shells that aren't named, such as most elements' outer s, or in no orbital, as between the atoms. Most metals' empty p shells aren't projected on, so their neighbours' counts and shares take in part of that weight.", "These states are calculated without spin–orbit coupling, which would split Pt 5d."], "values": {"filled_shells": {"Ti 3d": {"electrons_per_atom": 2.8, "centre_eV": -2.95, "lower_mark_eV": -5.3, "upper_mark_eV": -0.5}, "Ru 4d": {"electrons_per_atom": 7.4, "centre_eV": -3.32, "lower_mark_eV": -4.9, "upper_mark_eV": -2.0}, "Pt 5d": {"electrons_per_atom": 8.9, "centre_eV": -4.6, "lower_mark_eV": -5.9, "upper_mark_eV": -2.4}}, "states_at_the_fermi_level_per_eV_per_atom": 0.8, "mean_states_per_eV_per_atom_in_ranges_from_the_fermi_level": {"−1.5 to 0 eV": 0.38, "−0.3 to 0 eV": 0.55, "0 to 0.3 eV": 1.12, "0 to 1.5 eV": 1.72}, "shares_at_the_fermi_level_percent": {"Ti 3d": 65, "Pt 5d": 12, "Ru 4d": 12, "the rest": 11}, "states_at_the_fermi_level_per_eV_per_atom_of_its_element": {"Ti 3d": 1.03, "Ru 4d": 0.29, "Pt 5d": 0.58}}, "structure": {"cell": {"a": 3.126, "c": 9.095}, "sites": [["Ti", "1a", 0, 0, 0], ["Ti", "2g", 0, 0, 0.327], ["Ru", "2h", 0.5, 0.5, 0.1675], ["Pt", "1d", 0.5, 0.5, 0.5]], "relaxed_in": "r²SCAN", "starting_structure": "a calculated one from the Alexandria database"}, "ground_state": {"method": "r²SCAN", "program": "our DFT code", "energy_above_hull_meV_per_atom": 73, "magnetic_order": "none"}, "notes_on_the_results": {"notes": ["Within 1.5 eV of the Fermi level the density of states, per eV and atom and averaged over about 0.1 eV, is highest (2.35) at +0.90 eV. Within 1.5 eV of the Fermi level it is lowest (0.25) at −0.75 eV."]}, "run_times": {"this_property": ["Our DFT code, r²SCAN single point with density of states (6 atoms, 484 k-points, 3,528-point k-mesh for the density of states): 29 s on 4 vCPUs (AMD EPYC)."]}}